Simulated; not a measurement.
{"formula": "C3H6IN3S2", "space_group": "C2/c", "property": "Bader charges", "method": {"name": "r²SCAN+rVV10, with Bader's analysis of the density", "program": "our DFT code", "known_error": "In our tests on over 100 crystals, our DFT code's and VASP's mean charges of an element differed by 0.01 e in the median, and by about 0.3 e at most, in perchlorates, where our DFT code's match a calculation with all the electrons."}, "notes": ["Sites are numbered by element in the order of the structure's list, and are given only where an element's atoms differ by 0.05 e or more.", "A Bader charge is not an oxidation state: in a salt it's usually smaller, and in an alloy it also counts how the atoms share the space.", "Our own script averages the atoms' charges, and gives any maximum of the density on a bond between two like atoms of a non-metal or metalloid to those atoms.", "The values leave out spin–orbit coupling.", "The remaining notes are on the crystal's structure and ground state.", "In a crystal of molecules, the gap in r²SCAN+rVV10 was typically 35 to 45% narrower than by G₀W₀ in our tests.", "With spin–orbit coupling a gap in r²SCAN+rVV10 is usually too narrow, so it needn't be nearer the real one than the gap without."], "structure": {"cell": {"a": 10.979, "b": 18.893, "c": 8.125, "beta": 109.31}, "sites": [["C", "8f", 0.1733, 0.0936, 0.3504], ["C", "8f", 0.1864, 0.2205, 0.2078], ["C", "8f", 0.2014, 0.4005, 0.835], ["H", "8f", 0.0853, 0.0676, 0.5282], ["H", "8f", 0.0909, 0.4165, 0.9919], ["H", "8f", 0.1026, 0.2096, 0.0931], ["H", "8f", 0.1295, -0.0032, 0.4183], ["H", "8f", 0.1298, 0.4922, 0.8945], ["H", "8f", 0.1964, 0.2775, 0.2298], ["N", "8f", 0.1247, 0.0496, 0.4385], ["N", "8f", 0.1379, 0.4389, 0.916], ["N", "8f", 0.2242, 0.0655, 0.2384], ["S", "8f", 0.1647, 0.1833, 0.3999], ["S", "8f", 0.1691, 0.3098, 0.8278], ["I", "4e", 0, 0.3893, 0.25], ["I", "4e", 0, 0.8708, 0.25]], "relaxed_in": "r²SCAN+rVV10", "starting_structure": "a measured one from the Crystallography Open Database"}, "values": {"mean_charges_e": {"C": 0.68, "H": 0.36, "N": -1.31, "S": 0.21, "I": -0.7}, "charges_of_unlike_sites_e": {"C1": 1.14, "C2": -0.23, "C3": 1.13, "H1": 0.48, "H2": 0.47, "H3": 0.12, "H4": 0.48, "H5": 0.47, "H6": 0.14}, "mean_basin_volumes_Å3": {"C": 7.3, "H": 4.1, "N": 16.4, "S": 24.3, "I": 54.5}}, "ground_state": {"method": "r²SCAN+rVV10", "program": "our DFT code", "energy_above_hull_meV_per_atom": 139, "magnetic_order": "none"}, "run_times": {"this_property": ["Our DFT code, r²SCAN+rVV10 single point with Bader charges (60 atoms, 48 k-points): 67 s on 16 vCPUs (Intel Xeon)."]}}